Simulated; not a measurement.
{"formula": "V5WAl2", "space_group": "Pbam", "property": "relaxed structure and formation energy", "method": {"name": "r²SCAN", "program": "dft", "known_error": "On magnetic metals in our tests, it missed measured formation enthalpies by 0.08 eV per atom and volumes by 2% on average. Its competing phases and elements may have used any of our builds. Put on one zero, their energies agreed within 0.13 meV per atom in nine of ten, but about one magnetic run in fifty ended in another state."}, "notes": ["A learned potential took the relaxation's first steps, and DFT finished it. No distortion of lower symmetry was looked for, except any that an order of spins or orbitals brings, so the crystal may be unstable against one.", "The values with spin–orbit coupling rest on a further run, with no atom moved and the spins started along c. All the others leave it out.", "The hull is built from a list of measured and predicted phases of these elements, in the same method. Most of those were relaxed by a learned potential and then loosely by DFT, which in a few left the potential's cell as it was.", "In our tests the cohesive energies of 22 transition metals missed by 0.4 eV per atom on average, and a compound carries its elements' errors in proportion.", "The states at the Fermi level are averaged over about 0.1 eV.", "A label such as V1 counts that element's sites, in the structure's order.", "The formation energy is relative to bcc V, bcc W and fcc Al.", "Our list of phases has no other structure of this formula, so none was compared.", "r²SCAN can give a metal moments that are too large, or that the real one lacks, and can choose the wrong order."], "caution": "Some of these results are doubtful; see the notes after them.", "values": {"formation_energy_eV_per_atom": -0.164, "energy_above_hull_meV_per_atom": 89, "cohesive_energy_eV_per_atom": 4.98, "band_gap_eV": 0.0, "states_at_fermi_level_per_eV_per_atom": 0.73, "unenhanced_sommerfeld_coefficient_mJ_per_K2_per_mol_of_atoms": 1.73, "density_g_per_cm3": 7.31, "volume_Å3_per_atom": 13.99, "magnetic_order": "ferromagnetic", "kind_of_order_is_decided_in_this_method": false, "net_moment_μB_per_formula_unit": 0.74, "formation_energy_with_spin_orbit_eV_per_atom": -0.159, "band_gap_with_spin_orbit_eV": 0.0, "states_at_fermi_level_with_spin_orbit_per_eV_per_atom": 0.73, "dimensions_of_bonding": 3, "is_polar": false, "nearest_neighbours_Å": {"V–Al": 2.57, "V–V": 2.59, "V–W": 2.61}, "neighbours": {"V1": "8 V (2 at 2.59, 4 at 3.01 and 2 at 3.31 Å), 4 Al at 2.59 Å and 2 W at 2.61 Å", "V2": "8 V (7 at 2.59 to 2.85 and 1 at 3.31 Å), 2 W at 2.65 and 3.25 Å and 4 Al (2 at 2.75 and 2 at 2.91 Å)", "V3": "4 Al at 2.57 to 2.65 Å, 7 V at 2.64 to 3.30 Å and 2 W at 2.67 Å", "W": "10 V (8 at 2.61 to 2.67 and 2 at 3.25 Å) and 4 Al at 2.92 Å", "Al": "10 V at 2.57 to 2.91 Å and 2 W at 2.92 Å"}, "shortest_distances_of_other_pairs_Å": {"Al–Al": 3.05}, "lowest_mixture_of_other_formulas": [{"formula": "V3Al", "space_group": "Fm-3m", "share_of_atoms": 0.679, "formation_energy_eV_per_atom": -0.278, "structure_is_from": "our own calculations"}, {"formula": "VAl", "space_group": "Cmmm", "share_of_atoms": 0.161, "formation_energy_eV_per_atom": -0.31, "structure_is_from": "the Materials Project"}, {"formula": "V2W7", "space_group": "P-3m1", "share_of_atoms": 0.161, "formation_energy_eV_per_atom": -0.087, "structure_is_by_analogy": true}], "energy_above_that_mixture_meV_per_atom": 89}, "structure": {"cell": {"a": 5.214, "b": 10.238, "c": 4.193}, "sites": [["V", "2a", 0, 0, 0], ["V", "4g", 0.1071, 0.2467, 0], ["V", "4h", 0.1789, 0.633, 0.5], ["W", "2c", 0, 0.5, 0], ["Al", "4h", 0.1841, 0.884, 0.5]], "relaxed_in": "r²SCAN", "before_relaxation": {"source": "a calculated one from the Alexandria database", "space_group": "Pbam", "cell": {"a": 5.246, "b": 10.29, "c": 4.21}, "sites": [["V", "2a", 0, 0, 0], ["V", "4g", 0.1099, 0.2457, 0], ["V", "4h", 0.1797, 0.6319, 0.5], ["W", "2c", 0, 0.5, 0], ["Al", "4h", 0.1844, 0.8833, 0.5]]}}, "notes_on_the_results": {"notes": ["The magnetic order is undecided, since the lowest states are too close to rank with confidence."]}, "run_times": {"relaxation_and_ground_state": ["The learned potential PET-OMat, first guess at the structure, which DFT may not use (16 atoms): 10 s on 4 vCPUs (AMD EPYC).", "r²SCAN single point, 2 runs (16 atoms): 16 s (168 k-points, light settings) and 34 s (48 k-points, spin-polarised) on 4 vCPUs (Intel Xeon).", "r²SCAN single point, 16 runs (16 atoms): from 12 s (168 k-points, spin-polarised, light settings) to 47 s (384 k-points, spin-polarised) on 16 vCPUs (Intel Xeon), summing to 6.3 min.", "r²SCAN relaxation (16 atoms, 180 k-points, spin-polarised, 6 steps): 47 s on 16 vCPUs (Intel Xeon).", "r²SCAN single point (32 atoms, 90 k-points, spin-polarised, light settings): 4.8 min on 16 vCPUs (Intel Xeon).", "r²SCAN single point with band energies (16 atoms, 384 k-points, bands at 197 k-points, spin-polarised): 59 s on 16 vCPUs (Intel Xeon).", "r²SCAN single point with density of states (16 atoms, 108 k-points, 864-point k-mesh for the density of states, spin-polarised): 41 s on 16 vCPUs (Intel Xeon).", "r²SCAN+SOC single point with density of states (16 atoms, 108 k-points, 864-point k-mesh for the density of states): 1.9 min on 16 vCPUs (Intel Xeon).", "Together these used 4.2 vCPU-hours."]}}